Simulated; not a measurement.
{"formula": "Ag3Au12Sn", "space_group": "P4/mmm", "property": "Mössbauer parameters", "of": {"nucleus": "197Au"}, "method": {"name": "r²SCAN", "program": "dft", "known_error": "Those of linear gold(I) were 11 to 38% too small, and those of square-planar gold(III) up to 1.9 mm/s off, most of all where the measured one is near zero."}, "notes": ["Spin–orbit coupling is left out, which can move the gradients at and beside Au and Sn. In our tests it moved some heavy elements' by next to nothing, and Bi's in Bi₂Se₃ by over half."], "caution": "Some of these results are doubtful; see the notes after them.", "structure": {"cell": {"a": 4.151, "c": 16.537}, "sites": [["Ag", "1a", 0, 0, 0], ["Ag", "2g", 0, 0, 0.2448], ["Au", "1c", 0.5, 0.5, 0], ["Au", "1d", 0.5, 0.5, 0.5], ["Au", "2h", 0.5, 0.5, 0.245], ["Au", "4i", 0, 0.5, 0.1223], ["Au", "4i", 0, 0.5, 0.3687], ["Sn", "1b", 0, 0, 0.5]], "relaxed_in": "r²SCAN", "starting_structure": "a calculated one from the Alexandria database"}, "values": {"sites": {"Au1": {"isomer_shift_mm_per_s": null, "quadrupole_splitting_mm_per_s": -0.42, "Vzz_1e21_V_per_m2": -4.01, "asymmetry": 0, "Vzz_axis": "along c"}, "Au2": {"isomer_shift_mm_per_s": null, "quadrupole_splitting_mm_per_s": -0.91, "Vzz_1e21_V_per_m2": -8.6, "asymmetry": 0, "Vzz_axis": "along c"}, "Au3": {"isomer_shift_mm_per_s": null, "quadrupole_splitting_mm_per_s": -0.35, "Vzz_1e21_V_per_m2": -3.29, "asymmetry": 0, "Vzz_axis": "along c"}, "Au4": {"isomer_shift_mm_per_s": null, "quadrupole_splitting_mm_per_s": -0.49, "Vzz_1e21_V_per_m2": -4.6, "asymmetry": 0.19, "Vzz_axis": "at right angles to c"}, "Au5": {"isomer_shift_mm_per_s": null, "quadrupole_splitting_mm_per_s": -0.61, "Vzz_1e21_V_per_m2": -5.7, "asymmetry": 0.07, "Vzz_axis": "at right angles to c"}}}, "ground_state": {"method": "r²SCAN", "program": "dft", "energy_above_hull_meV_per_atom": 28, "magnetic_order": "none"}, "notes_on_the_results": {"notes": ["The parameters are for atoms at rest. Velocities are for the γ ray of 77.3 keV. The splitting has the sign of eQVzz, for the ground level's tabulated quadrupole moment Q of +547 mb (Stone, IAEA, INDC(NDS)-0833, 2021). A site's number counts its element's sites in the structure's order.", "At Au1 the isomer shift comes out as −0.14 mm/s.", "At Au2 the isomer shift comes out as +0.33 mm/s.", "At Au3 the isomer shift comes out as −0.28 mm/s.", "At Au3, a coarser mesh of k-points changes the quadrupole splitting by 0.02 mm/s.", "At Au4 the isomer shift comes out as −0.14 mm/s.", "At Au5 the isomer shift comes out as −0.12 mm/s.", "By Löwdin's projections in the DFT code, Au2's d orbitals hold 9.72 electrons, and dxy + dx²−y² − (dxz + dyz)/2 − dz² is −0.05, with z along the axis of Vzz; Au4's d orbitals hold 9.79 electrons, and dxy + dx²−y² − (dxz + dyz)/2 − dz² is +0.01, with z along the axis of Vzz; Au5's d orbitals hold 9.76 electrons, and dxy + dx²−y² − (dxz + dyz)/2 − dz² is −0.01, with z along the axis of Vzz. These counts move charge from anions to cations, so they compare only between sites with like neighbours, and to about 0.03 electron. A positive imbalance makes Vzz more positive, but uneven p orbitals, which aren't counted, often outweigh it.", "The isomer shift is against a source in Pt, from the density at the nucleus by a straight line that is fitted to the measured shifts of 12 sites. It misses those by nearly a fifth of their range, so the shift isn't given as a value."]}, "run_times": {"this_property": ["r²SCAN single point with electric field gradients (16 atoms, 676 k-points): 1.8 min on 4 vCPUs (Intel Xeon).", "r²SCAN single point with electric field gradients on a coarser k-mesh as a check (16 atoms, 288 k-points): 75 s on 4 vCPUs (Intel Xeon).", "r²SCAN single point (16 atoms, 768 k-points): 52 s on 16 vCPUs (Intel Xeon).", "Together these used 26 vCPU-minutes."]}}